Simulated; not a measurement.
{"formula": "SrCa2Rh", "space_group": "Cmcm", "property": "core-level shift in X-ray photoemission", "of": {"line": "Sr 3d", "reference": "strontium, in space group 225"}, "method": {"name": "r²SCAN without spin–orbit coupling, with a core electron lifted to the Fermi level on one atom in a supercell of 48 atoms, and the valence electrons relaxed (ΔSCF). Our own script subtracts the reference crystal's result", "program": "VASP 6.6.1", "known_error": "In our tests on 43 lines of metals it missed the measured shifts by 0.3 eV on average, and Pd's and Pt's in intermetallics were about 0.6 too high."}, "notes": ["A positive shift is a higher binding energy than the reference's. The initial-state part is from the level's depth in the ground state, and the screening part is positive where the hole is screened less well than in the reference. Satellites, vibrations and surfaces are left out.", "The level's depth is from the crystal's own cell, and the screening part from two runs of the supercell with the same settings, with the hole and without. There the hole's atom is a species of its own, and the others may have softer PAW files.", "The reference was calculated at its measured structure."], "values": {"binding_energy_from_the_fermi_level_eV": 133.18, "binding_energy_shift_eV": -1.02, "initial_state_part_eV": -1.06, "screening_part_eV": 0.04, "counted_from": "the Fermi level", "reference_counted_from": "the Fermi level"}, "structure": {"cell": {"a": 4.187, "b": 12.84, "c": 9.555}, "sites": [["Sr", "4c", 0, 0.0776, 0.25], ["Ca", "8f", 0, 0.3441, 0.0709], ["Rh", "4c", 0, 0.753, 0.25]], "relaxed_in": "r²SCAN", "starting_structure": "a calculated one from the Alexandria database"}, "ground_state": {"method": "r²SCAN", "program": "our DFT code", "energy_above_hull_meV_per_atom": 26, "magnetic_order": "none"}, "run_times": {"this_property": ["VASP, r²SCAN ground state with its core levels, 2 runs: 19 s (1 atom, 16×16×16 k-mesh) and 4.1 min (8 atoms, 400 k-points) on 16 vCPUs (AMD EPYC).", "VASP, r²SCAN ΔSCF core-level binding energy from a ground state and a core-hole run, 2 runs (16 k-points): 12 min (48 atoms) and 13 min (27 atoms) on 16 vCPUs (Intel Xeon).", "Together these used 7.9 vCPU-hours.", "Its runs, timed or not, include those on its reference."]}}